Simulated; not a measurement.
{"formula": "YSc6S8", "space_group": "Fm-3m", "property": "Bader charges", "method": {"name": "r²SCAN, with Bader's analysis of the density", "program": "our DFT code", "known_error": "In our tests on over 100 crystals, our DFT code's and VASP's mean charges of an element differed by 0.01 e in the median, and by about 0.3 e at most, in perchlorates, where our DFT code's match a calculation with all the electrons."}, "notes": ["Sites are numbered by element in the order of the structure's list, and are given only where an element's atoms differ by 0.05 e or more.", "A Bader charge is not an oxidation state: in a salt it's usually smaller, and in an alloy it also counts how the atoms share the space.", "Our own script averages the atoms' charges, and gives any maximum of the density on a bond between two like atoms of a non-metal or metalloid to those atoms.", "Electrons between the atoms, as in an electride, count as an atom's unless the density has a maximum there."], "values": {"mean_charges_e": {"Y": 1.85, "Sc": 1.69, "S": -1.5}, "charges_of_unlike_sites_e": {"S1": -1.61, "S2": -1.46}, "mean_basin_volumes_Å3": {"Y": 13.6, "Sc": 10.7, "S": 26.0}}, "structure": {"cell": {"a": 10.458}, "sites": [["Y", "4a", 0, 0, 0], ["Sc", "24d", 0, 0.25, 0.25], ["S", "8c", 0.25, 0.25, 0.25], ["S", "24e", 0.2576, 0, 0]], "relaxed_in": "r²SCAN", "starting_structure": "a calculated one from the Alexandria database"}, "ground_state": {"method": "r²SCAN", "program": "our DFT code", "energy_above_hull_meV_per_atom": 28, "magnetic_order": "none"}, "run_times": {"this_property": ["Our DFT code, r²SCAN single point with Bader charges (15 atoms, 7×7×7 k-mesh): 17 s on 4 vCPUs (AMD EPYC)."]}}